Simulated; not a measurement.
{"formula": "CaAgGaF6", "space_group": "P-31c", "property": "Seebeck coefficient against doping and temperature", "of": {"carriers": "holes"}, "method": {"name": "Boltzmann equation at a constant relaxation time, on r²SCAN's bands with spin–orbit coupling", "program": "The DFT code and BoltzTraP2 26.3.1", "known_error": "In our only tests with gaps over 1 eV in r²SCAN, on three oxides and TiCoSb, whose gaps reach 2.2 eV, it fell short of all 14 measured coefficients, typically by a third. Our checks add no k-points between the lines that a note describes, so a value can occasionally be off by several times what they show, above all where many bands cross near an edge, as in a supercell."}, "notes": ["Each mass is that of one parabolic band with as many holes and the same conductivity or Seebeck coefficient.", "The values without an axis are for grains of all orientations side by side.", "While one sign of carrier conducts, the coefficient depends on how the relaxation time changes with energy, and not on its length. The second set of values has scattering in proportion to the density of states, which in doped crystals missed measurements by more, nearly always falling short, and sometimes had the wrong sign.", "Doping only moves the Fermi level in the static crystal's bands, which is crude at 10²¹ per cm³. Phonon drag and polarons are left out, and whether the crystal can be so doped or so heated isn't calculated.", "The remaining notes are on the crystal's structure and ground state.", "r²SCAN puts Cu's and Ag's filled d levels too high, so such a compound's gap is typically 1 to 2 eV too narrow, and can close."], "caution": "Some of these results are doubtful; see the notes after them.", "values": {"net_doping_per_cm3": [1e+18, 1e+19, 1e+20, 1e+21], "seebeck_coefficient_microvolt_per_K": {"300 K": [812, 613, 415, 215], "600 K": [853, 654, 456, 256], "900 K": [870, 671, 472, 272]}, "seebeck_coefficient_with_scattering_by_density_of_states_microvolt_per_K": {"300 K": [778, 579, 382, 188], "600 K": [840, 642, 443, 244], "900 K": [863, 665, 466, 266]}, "seebeck_coefficient_by_axis_microvolt_per_K": {"a": {"300 K": [809, 611, 412, 212], "600 K": [850, 652, 454, 254], "900 K": [868, 669, 471, 270]}, "c": {"300 K": [816, 617, 419, 219], "600 K": [null, null, null, null], "900 K": [null, null, null, null]}}, "conductivity_over_relaxation_time_1e18_per_ohm_m_s": {"300 K": [0.0027, 0.027, 0.27, 2.5], "600 K": [0.0015, 0.015, 0.15, 1.4], "900 K": [null, null, null, null]}, "conductivity_over_relaxation_time_by_axis_1e18_per_ohm_m_s": {"a": {"300 K": [0.0025, 0.025, 0.25, 2.3], "600 K": [0.0013, 0.013, 0.13, 1.3], "900 K": [0.0009, 0.009, 0.09, 0.86]}, "c": {"300 K": [0.0032, 0.032, 0.31, 2.9], "600 K": [null, null, null, null], "900 K": [null, null, null, null]}}, "fermi_level_below_the_valence_band_top_eV": {"300 K": [-0.19, -0.13, -0.07, -0.01], "600 K": [-0.44, -0.32, -0.2, -0.08], "900 K": [-0.7, -0.52, -0.34, -0.16]}, "conductivity_mass_in_electron_masses": {"300 K": [10, 10, 10, 11], "600 K": [19, 19, 19, 20], "900 K": [null, null, null, null]}, "seebeck_mass_in_electron_masses": {"300 K": [12, 12, 12, 11], "600 K": [8.1, 8.1, 8.0, 7.7], "900 K": [6.1, 6.1, 6.1, 5.8]}, "highest_power_factor_over_relaxation_time_1e10_W_per_m_K2_s": {"300 K": 12, "600 K": 9.3, "900 K": null}, "doping_at_that_power_factor_per_cm3": {"300 K": 1e+21, "600 K": 1e+21, "900 K": null}, "seebeck_coefficient_at_that_power_factor_microvolt_per_K": {"300 K": 215, "600 K": 256, "900 K": null}, "gap_of_these_bands_eV": 2.96}, "structure": {"cell": {"a": 5.67, "c": 9.343}, "sites": [["Ag", "2b", 0, 0, 0], ["Ca", "2c", "1/3", "2/3", 0.25], ["Ga", "2d", "2/3", "1/3", 0.25], ["F", "12i", 0.048, 0.3937, 0.6379]], "relaxed_in": "r²SCAN", "starting_structure": "a calculated one from the Alexandria database"}, "ground_state": {"method": "r²SCAN", "program": "dft", "energy_above_hull_meV_per_atom": 54, "magnetic_order": "none"}, "notes_on_the_results": {"notes": ["The holes are so heavy that they may hop rather than move in bands, which the calculation assumes.", "The bands have a gap of 2.96 eV, against a gap of 3.05 eV without spin–orbit coupling.", "Within 0.3 eV of their top, the valence bands have maxima at Γ (one valley), at Γ (one valley, 0.03 eV lower), at a point near k = (0.33, 0.33, 0.31) (2 valleys, 0.05 eV lower), at a point near k = (0.24, 0, 0.5) (one valley, 0.06 eV lower) and further off at other points. Here k is in the reciprocal axes of the conventional cell. Valleys with a barrier of under 15 meV between them count as one. Where two bands cross, the interpolation can make the crossing look like a valley.", "The sums count the calculated bands' states within 1.2 eV of the band edges, with BoltzTraP2's limit on the Fermi function's argument (fd._FD_XMAX) set to 60. For the second set, our script finds the mean squared velocity at each energy in bins of 0.005 meV, on up to eight randomly shifted k-meshes.", "BoltzTraP2 interpolated the bands from 150 k-points that symmetry leaves distinct, and misses further points near the edges by about 1 meV. The crystal's lattice planes lie up to 9.3 Å apart, so each k-point near a band edge was put on a line of 16 across the zone, at right angles to those planes. As a check, the sums were repeated with lines of half as many, and with a Fourier series that is smoother from one line to the next, each time with other random shifts. That changes the given tables of Seebeck coefficients and conductivities by 5% or less, with a coefficient's size taken as at least 86 μV/K and at most 500. Any that it changes by over 5%, or doesn't give, is null, as is an axis's coefficient wherever its conductivity is. So is any mass or power factor that rests on one, or itself changes by over 10%, or whose best doping isn't settled.", "The highest power factor is sought among the dopings of 10¹⁷ to 10²¹ per cm³ that give the coefficient the carriers' own sign, and leave the Fermi level within 0.5 eV of the gap. At 300 and 600 K it is still rising at one of those limits."]}, "run_times": {"this_property": ["r²SCAN+SOC single point with band energies, 2 runs (18 atoms, 48 k-points): 21 s (bands at 28 k-points) and 29 s (bands at 48 k-points) on 16 vCPUs (Intel Xeon).", "r²SCAN+SOC single point with band energies (18 atoms, 48 k-points, bands at 112 k-points): 41 s on 16 vCPUs (Intel Xeon).", "BoltzTraP2, band interpolation and Boltzmann transport, 3 runs (18 atoms, 12 bands): from 12 s to 17 s (both of those: 150 irreducible k-points) on 4 vCPUs (AMD EPYC), summing to 44 s.", "BoltzTraP2, band interpolation and search for valleys (18 atoms, 12 bands, 44 irreducible k-points): 2 s on 4 vCPUs (Intel Xeon).", "Together these used 27 vCPU-minutes."]}}